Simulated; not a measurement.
{"formula": "Pr2O3", "space_group": "P-3m1", "property": "relaxed structure and ground state", "method": {"name": "AM05", "program": "VASP 6.6.1", "in_general": "The crystal is relaxed with density functional theory in VASP, a plane-wave PAW code, using AM05, a GGA functional, with spin. DFT starts from a learned potential's guess (PET-MAD or PET-OMat) where that lies near the starting structure, and from the starting structure too where the guess goes far. A few collinear magnetic orders are tried wherever a moment survives, and the relaxation keeps the starting symmetry unless such an order lowers it. All this is at 0 K, for perfectly ordered crystals, without zero-point energy, spin–orbit coupling, a Hubbard U or long-range dispersion forces. VASP gives the energies, forces and stresses, and our own optimiser moves the atoms and the cell, with the stress corrected for the finite cutoff.", "caveats": ["Holding 4f in the core can leave false steps in formation energy against La and Lu, which keep it in the valence. We haven't measured them in AM05. A frozen 4f shell overstates the lanthanides' contraction. In our r²SCAN tests against measured cells, insulators' volumes were typically 2% too large with Pr or Nd and 1 to 2% too small with Dy to Tm, against 0.5% too large with Y, La or Lu.", "A structure of 1926 has it in P321. This is the accepted one, in P-3m1.", "Our PAW files hold the 4f electrons of Pr in the core, as those of a trivalent ion, so its 4f moments and levels are left out unless a method treats that shell by name."]}, "notes": ["Pr is calculated as trivalent, with its 4f electrons held in the core, so their moment and levels are left out.", "Holding 4f in the core can leave false steps in formation energy against La and Lu, which keep it in the valence. We haven't measured them in AM05. A frozen 4f shell overstates the lanthanides' contraction. In our r²SCAN tests against measured cells, insulators' volumes were typically 2% too large with Pr or Nd and 1 to 2% too small with Dy to Tm, against 0.5% too large with Y, La or Lu."], "structure": {"cell": {"a": 3.866, "c": 6.029}, "sites": [["Pr", "2d", "1/3", "2/3", 0.2477], ["O", "1a", 0, 0, 0], ["O", "2d", "1/3", "2/3", 0.645]], "relaxed_in": "AM05", "starting_structure": "a calculated one from the Materials Project", "before_relaxation": {"space_group": "P-3m1", "cell": {"a": 3.889, "c": 6.059}, "sites": [["Pr", "2d", "1/3", "2/3", 0.2472], ["O", "1a", 0, 0, 0], ["O", "2d", "1/3", "2/3", 0.6455]]}}, "values": {"volume_Å3_per_atom": 15.61, "density_g_per_cm3": 7.02, "band_gap_eV": 3.79, "least_direct_gap_eV": 4.07, "magnetic_order_without_4f_moments": "none"}, "notes_on_the_results": {"notes": ["Relaxed Pr₂O₃: space group P-3m1, 5 atoms in the primitive cell, 15.61 Å³ per atom, 7.02 g/cm³", "Neighbours: Pr has 7 O (3 at 2.32, 1 at 2.40 and 3 at 2.69 Å). O1 has 6 Pr at 2.69 Å. O2 has 4 Pr (3 at 2.32 and 1 at 2.40 Å). The shortest Pr–Pr distance is 3.73 Å.", "Elemental O couldn't be calculated in AM05, so there is no formation energy.", "Magnetism: no moments survive from a start with parallel spins. Pr's 4f moment is left out, since its 4f electrons are held in the core.", "Band gap (AM05): 3.79 eV, indirect, from Γ to K. The least direct gap is 4.07 eV, at K."]}, "run_times": {"this_calculation": ["VASP, AM05 single point, 2 runs (5 atoms): 26 s (288 k-points) and 1.9 min (75 k-points, spin-polarised, light settings) on 16 vCPUs.", "The learned potential PET-OMat, finite-difference Hessian to precondition DFT's relaxation (5 atoms): 9 s on 4 vCPUs (AMD EPYC).", "VASP, AM05 relaxation (5 atoms, 75 k-points, 3 steps): 24 s on 16 vCPUs (Intel Xeon).", "VASP, AM05 single point with band energies (5 atoms, 144 k-points, bands at 108 k-points): 24 s on 16 vCPUs (AMD EPYC).", "Together these used 52 vCPU-minutes."]}}